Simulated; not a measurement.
{"series": "2 H at the O vacancy of amorphous HfO₂ in a stack of amorphous HfO₂ on amorphous SiO₂, by its depth at interface 1, amorphous HfO₂ under amorphous SiO₂", "what_changes": "its depth, and with it the local bonds and strain, which differ from site to site", "about": "These values are gathered from the members' own records, and the series may have further members that aren't given here. A pair of members is compared in the methods that have both. The methods disagree on it if two put it in opposite orders, each by more than any stated margin, and it's otherwise too close to tell if one is within that margin. Signs are counted likewise. A percentage is null where the mean size is within the margin. Agreement between methods doesn't show that they're right.", "quantities": [{"quantity": "the binding energy against the free atoms or radicals, in eV, with the Fermi level at mid-gap in amorphous HfO₂", "methods_and_checks": ["Plane-wave PAW DFT, with waves that fade out about a cutoff of 510 eV and end at 561, the one k-point (¼, ¼, ¼) and 0.01 eV of Gaussian smearing. The meta-GGA r²SCAN and the screened hybrid HSE06 each relaxed all the atoms, at a fixed lattice. The learned potential PET-MAD proposed the forms. Each defect is in its lowest held charge, and a group such as OH is whole unless a note says otherwise. A layer's band edges are calculated apart, in the same functional on a k-mesh, and lined up by the potential at its inner atoms. They are the bulk material's, and lack a thin layer's confinement, though a monolayer's are those of the lone sheet. A crystal's have r²SCAN's shift from spin–orbit coupling, which nothing else has, and a glass's lie in the tails of its bands. Against 10 measured activation energies of H₂'s reaction with dangling bonds and of the H's loss, with zero-point terms, HSE06 was 0.35 eV off on average (16% of their size). That missed our marks, but beat predicting no change between like cases. The others' mean misses were: HISS 0.36 eV (17%), r²SCAN 0.39 eV (18%). At the Si and Ge of a channel, its barriers counted from H₂ in the gas were on average 0.33 eV too low (21%), and its energies to free an H atom 0.48 eV too high (18%). Some of the measured barriers count from H₂ dissolved in the oxide, which could move that first error by 0.1 eV (6%) either way. Those are all in Si, SiGe, SiC or SiO₂, and no other material's, passivant's or step's energy was checked. r²SCAN's anharmonic X–H stretches were on average 2.6% from 12 measured ones, some of them on free surfaces. That failed our check, as it did no better between like cases than predicting no change. Against 10 measured levels of dangling bonds at Si and SiC under SiO₂, HSE06 was 0.58 eV off on average (28% of the gap). That failed our check, as it did no better between like cases than predicting no change. On Si its +1/0 levels were on average 0.31 eV too low (28%), and its 0/−1 levels 0.13 eV too high (12%). On SiC those of a C adatom over a second-layer C, which may not be the measured centre, were 2.01 eV too high (62%). Against 46 measured levels of main-group defects in bulk crystals, placed in the middle of such stacks' channels, HSE06 gave a value for 43, and was 0.13 eV off on average (7% of the gap). That missed our marks, but beat predicting no change between like cases. Against 24 measured levels of transition metals placed likewise, HSE06 was 0.18 eV off on average (13% of the gap). That passed our check. Against 9 measured levels in insulators, which are less surely assigned, HSE06 gave a value for 7, and was 0.54 eV off on average (8% of the insulator's calculated gap), mostly too low. That missed our marks, but beat predicting no change between like cases. Against 36 measured valence offsets at insulators, HSE06 was 0.73 eV off on average (36% of their size), mostly too low. That missed our marks, but beat predicting no change between like cases. HSE06's isotropic hyperfine couplings were a median of 22% from 9 measured ones. That missed our marks, but beat predicting no change between like cases. For amorphous HfO₂ on amorphous SiO₂, the HSE06 barrier for holes from amorphous HfO₂ into amorphous SiO₂, as a mean over its interfaces, is 0.37 eV (36%) under the median of 2 laboratories' measurements."], "members": [{"member": "at a depth of 1.2 Å (O222, which was bonded to three Hf)", "note": "At mid-gap HSE06 has the charge +2 when bare, and +4 with the passivant. In HSE06's charge +4 the passivant has left the vacancy's neighbours, and bonds only to O50 and O72. That charge's energies and levels are those of the open vacancy with the passivant beside it. In HSE06's charge +3 the passivant has left the vacancy's neighbours, and bonds only to O215 and O50. That charge's energies and levels are those of the open vacancy with the passivant beside it. Bare: In r²SCAN charge +2 lies 0.79 eV lower, by its relaxation alone, once the defect has moved to a site nearby, which isn't counted here. With the passivant: In r²SCAN charge +1 lies 0.33 eV lower, by its relaxation alone, once the defect has moved to a site nearby, which isn't counted here.", "HSE06": 5.0, "HISS": 5.29, "r²SCAN": 5.14}, {"member": "at a depth of 2.0 Å (O114, which was bonded to four Hf)", "note": "At mid-gap HSE06 has the charge +2 when bare, and +2 with the passivant. In HSE06's charge +4 the passivant has left the vacancy's neighbours, and bonds only to O177 and O222. The vacancy has itself moved or spread, so that charge's energies and levels include a rearrangement, which the bare defect's may lack. In HSE06's charge +3 the passivant has left the vacancy's neighbours, and bonds only to O177 and O222. The vacancy has itself moved or spread, so that charge's energies and levels include a rearrangement, which the bare defect's may lack. Bare: In HSE06's charge +2 every held start rebonded, so that the defect left the site at which it was made, or spread into the glass. A level to a charge that stayed includes that rearrangement, which needn't be undone when the carrier returns. Bare: In r²SCAN charge +1 lies 0.61 eV lower, by its relaxation alone, once the defect has moved to a site nearby, which isn't counted here. With the passivant: In HSE06's charge +4 and +3 every held start rebonded, so that the defect left the site at which it was made, or spread into the glass. A level to a charge that stayed includes that rearrangement, which needn't be undone when the carrier returns. With the passivant: In charge +1 and 0 the atoms ended in different forms in HSE06 and r²SCAN, so part of their difference is one of structure. With the passivant: In HSE06 the far atoms' potential fits the model of charge +4 and +3 poorly, so its correction is less sure.", "HSE06": 4.62, "HISS": 4.7, "r²SCAN": 4.76}, {"member": "at a depth of 2.7 Å (O80, which was bonded to three Hf)", "note": "At mid-gap HSE06 has the charge +2 when bare, and +2 with the passivant. Bare: In HSE06's charge +2 and +1 the atoms that have moved or rebonded reach nearly or right across the cell, so that form may need its own periodic images. In HSE06's charge +4 the passivant has left the vacancy's neighbours, and bonds only to O210 and O120. That charge's energies and levels are those of the open vacancy with the passivant beside it. In HSE06's charge +3 the passivant has left the vacancy's neighbours, and bonds only to O210 and O120. That charge's energies and levels are those of the open vacancy with the passivant beside it. Bare: In HSE06's charge +2 the stack has rebonded well beyond the defect, and an atom over 5 Å away has moved by over 1 Å. Its energy and levels include that rearrangement.", "HSE06": 4.8, "HISS": 4.91, "r²SCAN": 4.97}, {"member": "at a depth of 5.5 Å (O189, which was bonded to three Hf)", "note": "At mid-gap HSE06 has the charge +2 when bare, and +4 with the passivant. In HSE06's charge +4 the passivant has left the vacancy's neighbours, and bonds only to O194 and O119. That charge's energies and levels are those of the open vacancy with the passivant beside it. In HSE06's charge +3 the passivant has left the vacancy's neighbours, and bonds only to O194 and O119. That charge's energies and levels are those of the open vacancy with the passivant beside it.", "HSE06": 5.94, "HISS": 6.33, "r²SCAN": 5.71}], "agreement": {"margin": 0.05, "all methods": {"on_each_member's_sign": {"agree": 4, "disagree": 0}, "on_each_pair's_order": {"agree": 6, "disagree": 0}}, "HISS against HSE06": {"on_each_member's_sign": {"agree": 4, "disagree": 0}, "on_each_pair's_order": {"agree": 6, "disagree": 0}, "mean_difference": 0.218, "mean_absolute_difference_as_percent_of_the_mean_size": 4.3, "mean_absolute_difference_in_changes_between_members_as_percent_of_their_mean_size": 26.7}, "r²SCAN against HSE06": {"on_each_member's_sign": {"agree": 4, "disagree": 0}, "on_each_pair's_order": {"agree": 6, "disagree": 0}, "mean_difference": 0.055, "mean_absolute_difference_as_percent_of_the_mean_size": 3.3, "mean_absolute_difference_in_changes_between_members_as_percent_of_their_mean_size": 28.8}}}, {"quantity": "the energy that passivation takes up, in eV, with atoms exchanged with their elements and the Fermi level at mid-gap in amorphous HfO₂"}, {"quantity": "the level +4/+3 with the passivant, in eV over the valence edge of amorphous HfO₂", "methods_and_checks": ["Plane-wave PAW DFT, with waves that fade out about a cutoff of 510 eV and end at 561, the one k-point (¼, ¼, ¼) and 0.01 eV of Gaussian smearing. The meta-GGA r²SCAN and the screened hybrid HSE06 each relaxed all the atoms, at a fixed lattice. The learned potential PET-MAD proposed the forms. Each defect is in its lowest held charge, and a group such as OH is whole unless a note says otherwise. A layer's band edges are calculated apart, in the same functional on a k-mesh, and lined up by the potential at its inner atoms. They are the bulk material's, and lack a thin layer's confinement, though a monolayer's are those of the lone sheet. A crystal's have r²SCAN's shift from spin–orbit coupling, which nothing else has, and a glass's lie in the tails of its bands. Against 10 measured activation energies of H₂'s reaction with dangling bonds and of the H's loss, with zero-point terms, HSE06 was 0.35 eV off on average (16% of their size). That missed our marks, but beat predicting no change between like cases. The others' mean misses were: HISS 0.36 eV (17%), r²SCAN 0.39 eV (18%). At the Si and Ge of a channel, its barriers counted from H₂ in the gas were on average 0.33 eV too low (21%), and its energies to free an H atom 0.48 eV too high (18%). Some of the measured barriers count from H₂ dissolved in the oxide, which could move that first error by 0.1 eV (6%) either way. Those are all in Si, SiGe, SiC or SiO₂, and no other material's, passivant's or step's energy was checked. r²SCAN's anharmonic X–H stretches were on average 2.6% from 12 measured ones, some of them on free surfaces. That failed our check, as it did no better between like cases than predicting no change. Against 10 measured levels of dangling bonds at Si and SiC under SiO₂, HSE06 was 0.58 eV off on average (28% of the gap). That failed our check, as it did no better between like cases than predicting no change. On Si its +1/0 levels were on average 0.31 eV too low (28%), and its 0/−1 levels 0.13 eV too high (12%). On SiC those of a C adatom over a second-layer C, which may not be the measured centre, were 2.01 eV too high (62%). Against 46 measured levels of main-group defects in bulk crystals, placed in the middle of such stacks' channels, HSE06 gave a value for 43, and was 0.13 eV off on average (7% of the gap). That missed our marks, but beat predicting no change between like cases. Against 24 measured levels of transition metals placed likewise, HSE06 was 0.18 eV off on average (13% of the gap). That passed our check. Against 9 measured levels in insulators, which are less surely assigned, HSE06 gave a value for 7, and was 0.54 eV off on average (8% of the insulator's calculated gap), mostly too low. That missed our marks, but beat predicting no change between like cases. Against 36 measured valence offsets at insulators, HSE06 was 0.73 eV off on average (36% of their size), mostly too low. That missed our marks, but beat predicting no change between like cases. HSE06's isotropic hyperfine couplings were a median of 22% from 9 measured ones. That missed our marks, but beat predicting no change between like cases. For amorphous HfO₂ on amorphous SiO₂, the HSE06 barrier for holes from amorphous HfO₂ into amorphous SiO₂, as a mean over its interfaces, is 0.37 eV (36%) under the median of 2 laboratories' measurements."], "members": [{"member": "at a depth of 1.2 Å (O222, which was bonded to three Hf)", "note": "In HSE06 these two charges are never the lowest together. In HSE06's charge +4 the passivant has left the vacancy's neighbours, and bonds only to O50 and O72. That charge's energies and levels are those of the open vacancy with the passivant beside it. In HSE06's charge +3 the passivant has left the vacancy's neighbours, and bonds only to O215 and O50. That charge's energies and levels are those of the open vacancy with the passivant beside it. Bare: In r²SCAN charge +2 lies 0.79 eV lower, by its relaxation alone, once the defect has moved to a site nearby, which isn't counted here. With the passivant: In r²SCAN charge +1 lies 0.33 eV lower, by its relaxation alone, once the defect has moved to a site nearby, which isn't counted here.", "HSE06": 4.12, "HISS": 4.63, "TASK": 3.84, "r²SCAN": 3.33}, {"member": "at a depth of 2.0 Å (O114, which was bonded to four Hf)", "note": "In HSE06 these two charges are never the lowest together. In HSE06's charge +4 the passivant has left the vacancy's neighbours, and bonds only to O177 and O222. The vacancy has itself moved or spread, so that charge's energies and levels include a rearrangement, which the bare defect's may lack. In HSE06's charge +3 the passivant has left the vacancy's neighbours, and bonds only to O177 and O222. The vacancy has itself moved or spread, so that charge's energies and levels include a rearrangement, which the bare defect's may lack. Bare: In HSE06's charge +2 every held start rebonded, so that the defect left the site at which it was made, or spread into the glass. A level to a charge that stayed includes that rearrangement, which needn't be undone when the carrier returns. Bare: In r²SCAN charge +1 lies 0.61 eV lower, by its relaxation alone, once the defect has moved to a site nearby, which isn't counted here. With the passivant: In HSE06's charge +4 and +3 every held start rebonded, so that the defect left the site at which it was made, or spread into the glass. A level to a charge that stayed includes that rearrangement, which needn't be undone when the carrier returns. With the passivant: In charge +1 and 0 the atoms ended in different forms in HSE06 and r²SCAN, so part of their difference is one of structure. With the passivant: In HSE06 the far atoms' potential fits the model of charge +4 and +3 poorly, so its correction is less sure.", "HSE06": 4.38, "HISS": 4.95, "TASK": 4.09}, {"member": "at a depth of 2.7 Å (O80, which was bonded to three Hf)", "note": "In HSE06 these two charges are never the lowest together. In HSE06's charge +4 the passivant has left the vacancy's neighbours, and bonds only to O210 and O120. That charge's energies and levels are those of the open vacancy with the passivant beside it. In HSE06's charge +3 the passivant has left the vacancy's neighbours, and bonds only to O210 and O120. That charge's energies and levels are those of the open vacancy with the passivant beside it. Bare: In HSE06's charge +2 the stack has rebonded well beyond the defect, and an atom over 5 Å away has moved by over 1 Å. Its energy and levels include that rearrangement.", "HSE06": 3.93, "HISS": 4.52, "TASK": 3.42, "r²SCAN": 3.16}, {"member": "at a depth of 5.5 Å (O189, which was bonded to three Hf)", "note": "In HSE06 these two charges are never the lowest together. In HSE06's charge +4 the passivant has left the vacancy's neighbours, and bonds only to O194 and O119. That charge's energies and levels are those of the open vacancy with the passivant beside it. In HSE06's charge +3 the passivant has left the vacancy's neighbours, and bonds only to O194 and O119. That charge's energies and levels are those of the open vacancy with the passivant beside it.", "HSE06": 3.98, "HISS": 4.52, "TASK": 3.56, "r²SCAN": 3.2}], "agreement": {"margin": 0.05, "HISS against HSE06": {"on_each_member's_sign": {"agree": 4, "disagree": 0}, "on_each_pair's_order": {"agree": 5, "disagree": 0, "too_close_to_tell": 1}, "mean_difference": 0.552, "mean_absolute_difference_as_percent_of_the_mean_size": 13.5, "mean_absolute_difference_in_changes_between_members_as_percent_of_their_mean_size": 18.1}, "TASK against HSE06": {"on_each_member's_sign": {"agree": 4, "disagree": 0}, "on_each_pair's_order": {"agree": 5, "disagree": 0, "too_close_to_tell": 1}, "mean_difference": -0.375, "mean_absolute_difference_as_percent_of_the_mean_size": 9.1, "mean_absolute_difference_in_changes_between_members_as_percent_of_their_mean_size": 55.0}, "r²SCAN against HSE06": {"on_each_member's_sign": {"agree": 3, "disagree": 0}, "on_each_pair's_order": {"agree": 2, "disagree": 0, "too_close_to_tell": 1}, "mean_difference": -0.78, "mean_absolute_difference_as_percent_of_the_mean_size": 19.5, "mean_absolute_difference_in_changes_between_members_as_percent_of_their_mean_size": 10.5}}}, {"quantity": "the level +4/+2 with the passivant, in eV over the valence edge of amorphous HfO₂", "methods_and_checks": ["Plane-wave PAW DFT, with waves that fade out about a cutoff of 510 eV and end at 561, the one k-point (¼, ¼, ¼) and 0.01 eV of Gaussian smearing. The meta-GGA r²SCAN and the screened hybrid HSE06 each relaxed all the atoms, at a fixed lattice. The learned potential PET-MAD proposed the forms. Each defect is in its lowest held charge, and a group such as OH is whole unless a note says otherwise. A layer's band edges are calculated apart, in the same functional on a k-mesh, and lined up by the potential at its inner atoms. They are the bulk material's, and lack a thin layer's confinement, though a monolayer's are those of the lone sheet. A crystal's have r²SCAN's shift from spin–orbit coupling, which nothing else has, and a glass's lie in the tails of its bands. Against 10 measured activation energies of H₂'s reaction with dangling bonds and of the H's loss, with zero-point terms, HSE06 was 0.35 eV off on average (16% of their size). That missed our marks, but beat predicting no change between like cases. The others' mean misses were: HISS 0.36 eV (17%), r²SCAN 0.39 eV (18%). At the Si and Ge of a channel, its barriers counted from H₂ in the gas were on average 0.33 eV too low (21%), and its energies to free an H atom 0.48 eV too high (18%). Some of the measured barriers count from H₂ dissolved in the oxide, which could move that first error by 0.1 eV (6%) either way. Those are all in Si, SiGe, SiC or SiO₂, and no other material's, passivant's or step's energy was checked. r²SCAN's anharmonic X–H stretches were on average 2.6% from 12 measured ones, some of them on free surfaces. That failed our check, as it did no better between like cases than predicting no change. Against 10 measured levels of dangling bonds at Si and SiC under SiO₂, HSE06 was 0.58 eV off on average (28% of the gap). That failed our check, as it did no better between like cases than predicting no change. On Si its +1/0 levels were on average 0.31 eV too low (28%), and its 0/−1 levels 0.13 eV too high (12%). On SiC those of a C adatom over a second-layer C, which may not be the measured centre, were 2.01 eV too high (62%). Against 46 measured levels of main-group defects in bulk crystals, placed in the middle of such stacks' channels, HSE06 gave a value for 43, and was 0.13 eV off on average (7% of the gap). That missed our marks, but beat predicting no change between like cases. Against 24 measured levels of transition metals placed likewise, HSE06 was 0.18 eV off on average (13% of the gap). That passed our check. Against 9 measured levels in insulators, which are less surely assigned, HSE06 gave a value for 7, and was 0.54 eV off on average (8% of the insulator's calculated gap), mostly too low. That missed our marks, but beat predicting no change between like cases. Against 36 measured valence offsets at insulators, HSE06 was 0.73 eV off on average (36% of their size), mostly too low. That missed our marks, but beat predicting no change between like cases. HSE06's isotropic hyperfine couplings were a median of 22% from 9 measured ones. That missed our marks, but beat predicting no change between like cases. For amorphous HfO₂ on amorphous SiO₂, the HSE06 barrier for holes from amorphous HfO₂ into amorphous SiO₂, as a mean over its interfaces, is 0.37 eV (36%) under the median of 2 laboratories' measurements."], "members": [{"member": "at a depth of 1.2 Å (O222, which was bonded to three Hf)", "note": "In HSE06's charge +4 the passivant has left the vacancy's neighbours, and bonds only to O50 and O72. That charge's energies and levels are those of the open vacancy with the passivant beside it. In HSE06's charge +3 the passivant has left the vacancy's neighbours, and bonds only to O215 and O50. That charge's energies and levels are those of the open vacancy with the passivant beside it. Bare: In r²SCAN charge +2 lies 0.79 eV lower, by its relaxation alone, once the defect has moved to a site nearby, which isn't counted here. With the passivant: In r²SCAN charge +1 lies 0.33 eV lower, by its relaxation alone, once the defect has moved to a site nearby, which isn't counted here.", "HSE06": 2.84, "HISS": 3.32, "TASK": 2.31, "r²SCAN": 2.01}, {"member": "at a depth of 2.0 Å (O114, which was bonded to four Hf)", "note": "In HSE06's charge +4 the passivant has left the vacancy's neighbours, and bonds only to O177 and O222. The vacancy has itself moved or spread, so that charge's energies and levels include a rearrangement, which the bare defect's may lack. In HSE06's charge +3 the passivant has left the vacancy's neighbours, and bonds only to O177 and O222. The vacancy has itself moved or spread, so that charge's energies and levels include a rearrangement, which the bare defect's may lack. Bare: In HSE06's charge +2 every held start rebonded, so that the defect left the site at which it was made, or spread into the glass. A level to a charge that stayed includes that rearrangement, which needn't be undone when the carrier returns. Bare: In r²SCAN charge +1 lies 0.61 eV lower, by its relaxation alone, once the defect has moved to a site nearby, which isn't counted here. With the passivant: In HSE06's charge +4 and +3 every held start rebonded, so that the defect left the site at which it was made, or spread into the glass. A level to a charge that stayed includes that rearrangement, which needn't be undone when the carrier returns. With the passivant: In charge +1 and 0 the atoms ended in different forms in HSE06 and r²SCAN, so part of their difference is one of structure. With the passivant: In HSE06 the far atoms' potential fits the model of charge +4 and +3 poorly, so its correction is less sure.", "HSE06": 2.57, "HISS": 3.07, "TASK": 1.78, "r²SCAN": 1.78}, {"member": "at a depth of 2.7 Å (O80, which was bonded to three Hf)", "note": "In HSE06's charge +4 the passivant has left the vacancy's neighbours, and bonds only to O210 and O120. That charge's energies and levels are those of the open vacancy with the passivant beside it. In HSE06's charge +3 the passivant has left the vacancy's neighbours, and bonds only to O210 and O120. That charge's energies and levels are those of the open vacancy with the passivant beside it. Bare: In HSE06's charge +2 the stack has rebonded well beyond the defect, and an atom over 5 Å away has moved by over 1 Å. Its energy and levels include that rearrangement.", "HSE06": 2.63, "HISS": 3.16, "TASK": 1.93, "r²SCAN": 1.79}, {"member": "at a depth of 5.5 Å (O189, which was bonded to three Hf)", "note": "In HSE06's charge +4 the passivant has left the vacancy's neighbours, and bonds only to O194 and O119. That charge's energies and levels are those of the open vacancy with the passivant beside it. In HSE06's charge +3 the passivant has left the vacancy's neighbours, and bonds only to O194 and O119. That charge's energies and levels are those of the open vacancy with the passivant beside it.", "HSE06": 2.93, "HISS": 3.46, "TASK": 2.39, "r²SCAN": 2.14}], "agreement": {"margin": 0.05, "HISS against HSE06": {"on_each_member's_sign": {"agree": 4, "disagree": 0}, "on_each_pair's_order": {"agree": 6, "disagree": 0}, "mean_difference": 0.51, "mean_absolute_difference_as_percent_of_the_mean_size": 18.6, "mean_absolute_difference_in_changes_between_members_as_percent_of_their_mean_size": 14.0}, "TASK against HSE06": {"on_each_member's_sign": {"agree": 4, "disagree": 0}, "on_each_pair's_order": {"agree": 6, "disagree": 0}, "mean_difference": -0.64, "mean_absolute_difference_as_percent_of_the_mean_size": 23.3, "mean_absolute_difference_in_changes_between_members_as_percent_of_their_mean_size": 72.9}, "r²SCAN against HSE06": {"on_each_member's_sign": {"agree": 4, "disagree": 0}, "on_each_pair's_order": {"agree": 5, "disagree": 0, "too_close_to_tell": 1}, "mean_difference": -0.812, "mean_absolute_difference_as_percent_of_the_mean_size": 29.6, "mean_absolute_difference_in_changes_between_members_as_percent_of_their_mean_size": 14.7}}}, {"quantity": "the level +3/+2 with the passivant, in eV over the valence edge of amorphous HfO₂", "methods_and_checks": ["Plane-wave PAW DFT, with waves that fade out about a cutoff of 510 eV and end at 561, the one k-point (¼, ¼, ¼) and 0.01 eV of Gaussian smearing. The meta-GGA r²SCAN and the screened hybrid HSE06 each relaxed all the atoms, at a fixed lattice. The learned potential PET-MAD proposed the forms. Each defect is in its lowest held charge, and a group such as OH is whole unless a note says otherwise. A layer's band edges are calculated apart, in the same functional on a k-mesh, and lined up by the potential at its inner atoms. They are the bulk material's, and lack a thin layer's confinement, though a monolayer's are those of the lone sheet. A crystal's have r²SCAN's shift from spin–orbit coupling, which nothing else has, and a glass's lie in the tails of its bands. Against 10 measured activation energies of H₂'s reaction with dangling bonds and of the H's loss, with zero-point terms, HSE06 was 0.35 eV off on average (16% of their size). That missed our marks, but beat predicting no change between like cases. The others' mean misses were: HISS 0.36 eV (17%), r²SCAN 0.39 eV (18%). At the Si and Ge of a channel, its barriers counted from H₂ in the gas were on average 0.33 eV too low (21%), and its energies to free an H atom 0.48 eV too high (18%). Some of the measured barriers count from H₂ dissolved in the oxide, which could move that first error by 0.1 eV (6%) either way. Those are all in Si, SiGe, SiC or SiO₂, and no other material's, passivant's or step's energy was checked. r²SCAN's anharmonic X–H stretches were on average 2.6% from 12 measured ones, some of them on free surfaces. That failed our check, as it did no better between like cases than predicting no change. Against 10 measured levels of dangling bonds at Si and SiC under SiO₂, HSE06 was 0.58 eV off on average (28% of the gap). That failed our check, as it did no better between like cases than predicting no change. On Si its +1/0 levels were on average 0.31 eV too low (28%), and its 0/−1 levels 0.13 eV too high (12%). On SiC those of a C adatom over a second-layer C, which may not be the measured centre, were 2.01 eV too high (62%). Against 46 measured levels of main-group defects in bulk crystals, placed in the middle of such stacks' channels, HSE06 gave a value for 43, and was 0.13 eV off on average (7% of the gap). That missed our marks, but beat predicting no change between like cases. Against 24 measured levels of transition metals placed likewise, HSE06 was 0.18 eV off on average (13% of the gap). That passed our check. Against 9 measured levels in insulators, which are less surely assigned, HSE06 gave a value for 7, and was 0.54 eV off on average (8% of the insulator's calculated gap), mostly too low. That missed our marks, but beat predicting no change between like cases. Against 36 measured valence offsets at insulators, HSE06 was 0.73 eV off on average (36% of their size), mostly too low. That missed our marks, but beat predicting no change between like cases. HSE06's isotropic hyperfine couplings were a median of 22% from 9 measured ones. That missed our marks, but beat predicting no change between like cases. For amorphous HfO₂ on amorphous SiO₂, the HSE06 barrier for holes from amorphous HfO₂ into amorphous SiO₂, as a mean over its interfaces, is 0.37 eV (36%) under the median of 2 laboratories' measurements."], "members": [{"member": "at a depth of 1.2 Å (O222, which was bonded to three Hf)", "note": "In HSE06 these two charges are never the lowest together. In HSE06's charge +4 the passivant has left the vacancy's neighbours, and bonds only to O50 and O72. That charge's energies and levels are those of the open vacancy with the passivant beside it. In HSE06's charge +3 the passivant has left the vacancy's neighbours, and bonds only to O215 and O50. That charge's energies and levels are those of the open vacancy with the passivant beside it. Bare: In r²SCAN charge +2 lies 0.79 eV lower, by its relaxation alone, once the defect has moved to a site nearby, which isn't counted here. With the passivant: In r²SCAN charge +1 lies 0.33 eV lower, by its relaxation alone, once the defect has moved to a site nearby, which isn't counted here.", "HSE06": 1.55, "HISS": 2.01, "TASK": 0.79, "r²SCAN": 0.69}, {"member": "at a depth of 2.0 Å (O114, which was bonded to four Hf)", "note": "In HSE06 these two charges are never the lowest together. In HSE06's charge +4 the passivant has left the vacancy's neighbours, and bonds only to O177 and O222. The vacancy has itself moved or spread, so that charge's energies and levels include a rearrangement, which the bare defect's may lack. In HSE06's charge +3 the passivant has left the vacancy's neighbours, and bonds only to O177 and O222. The vacancy has itself moved or spread, so that charge's energies and levels include a rearrangement, which the bare defect's may lack. Bare: In HSE06's charge +2 every held start rebonded, so that the defect left the site at which it was made, or spread into the glass. A level to a charge that stayed includes that rearrangement, which needn't be undone when the carrier returns. Bare: In r²SCAN charge +1 lies 0.61 eV lower, by its relaxation alone, once the defect has moved to a site nearby, which isn't counted here. With the passivant: In HSE06's charge +4 and +3 every held start rebonded, so that the defect left the site at which it was made, or spread into the glass. A level to a charge that stayed includes that rearrangement, which needn't be undone when the carrier returns. With the passivant: In charge +1 and 0 the atoms ended in different forms in HSE06 and r²SCAN, so part of their difference is one of structure. With the passivant: In HSE06 the far atoms' potential fits the model of charge +4 and +3 poorly, so its correction is less sure.", "HSE06": 0.75, "HISS": 1.2, "TASK": -0.53}, {"member": "at a depth of 2.7 Å (O80, which was bonded to three Hf)", "note": "In HSE06 these two charges are never the lowest together. In HSE06's charge +4 the passivant has left the vacancy's neighbours, and bonds only to O210 and O120. That charge's energies and levels are those of the open vacancy with the passivant beside it. In HSE06's charge +3 the passivant has left the vacancy's neighbours, and bonds only to O210 and O120. That charge's energies and levels are those of the open vacancy with the passivant beside it. Bare: In HSE06's charge +2 the stack has rebonded well beyond the defect, and an atom over 5 Å away has moved by over 1 Å. Its energy and levels include that rearrangement.", "HSE06": 1.33, "TASK": 0.44, "r²SCAN": 0.43}, {"member": "at a depth of 5.5 Å (O189, which was bonded to three Hf)", "note": "In HSE06 these two charges are never the lowest together. In HSE06's charge +4 the passivant has left the vacancy's neighbours, and bonds only to O194 and O119. That charge's energies and levels are those of the open vacancy with the passivant beside it. In HSE06's charge +3 the passivant has left the vacancy's neighbours, and bonds only to O194 and O119. That charge's energies and levels are those of the open vacancy with the passivant beside it.", "HSE06": 1.88, "HISS": 2.39, "TASK": 1.21, "r²SCAN": 1.07}]}, {"quantity": "the level +2/+1 with the passivant, in eV over the valence edge of amorphous HfO₂", "methods_and_checks": ["Plane-wave PAW DFT, with waves that fade out about a cutoff of 510 eV and end at 561, the one k-point (¼, ¼, ¼) and 0.01 eV of Gaussian smearing. The meta-GGA r²SCAN and the screened hybrid HSE06 each relaxed all the atoms, at a fixed lattice. The learned potential PET-MAD proposed the forms. Each defect is in its lowest held charge, and a group such as OH is whole unless a note says otherwise. A layer's band edges are calculated apart, in the same functional on a k-mesh, and lined up by the potential at its inner atoms. They are the bulk material's, and lack a thin layer's confinement, though a monolayer's are those of the lone sheet. A crystal's have r²SCAN's shift from spin–orbit coupling, which nothing else has, and a glass's lie in the tails of its bands. Against 10 measured activation energies of H₂'s reaction with dangling bonds and of the H's loss, with zero-point terms, HSE06 was 0.35 eV off on average (16% of their size). That missed our marks, but beat predicting no change between like cases. The others' mean misses were: HISS 0.36 eV (17%), r²SCAN 0.39 eV (18%). At the Si and Ge of a channel, its barriers counted from H₂ in the gas were on average 0.33 eV too low (21%), and its energies to free an H atom 0.48 eV too high (18%). Some of the measured barriers count from H₂ dissolved in the oxide, which could move that first error by 0.1 eV (6%) either way. Those are all in Si, SiGe, SiC or SiO₂, and no other material's, passivant's or step's energy was checked. r²SCAN's anharmonic X–H stretches were on average 2.6% from 12 measured ones, some of them on free surfaces. That failed our check, as it did no better between like cases than predicting no change. Against 10 measured levels of dangling bonds at Si and SiC under SiO₂, HSE06 was 0.58 eV off on average (28% of the gap). That failed our check, as it did no better between like cases than predicting no change. On Si its +1/0 levels were on average 0.31 eV too low (28%), and its 0/−1 levels 0.13 eV too high (12%). On SiC those of a C adatom over a second-layer C, which may not be the measured centre, were 2.01 eV too high (62%). Against 46 measured levels of main-group defects in bulk crystals, placed in the middle of such stacks' channels, HSE06 gave a value for 43, and was 0.13 eV off on average (7% of the gap). That missed our marks, but beat predicting no change between like cases. Against 24 measured levels of transition metals placed likewise, HSE06 was 0.18 eV off on average (13% of the gap). That passed our check. Against 9 measured levels in insulators, which are less surely assigned, HSE06 gave a value for 7, and was 0.54 eV off on average (8% of the insulator's calculated gap), mostly too low. That missed our marks, but beat predicting no change between like cases. Against 36 measured valence offsets at insulators, HSE06 was 0.73 eV off on average (36% of their size), mostly too low. That missed our marks, but beat predicting no change between like cases. HSE06's isotropic hyperfine couplings were a median of 22% from 9 measured ones. That missed our marks, but beat predicting no change between like cases. For amorphous HfO₂ on amorphous SiO₂, the HSE06 barrier for holes from amorphous HfO₂ into amorphous SiO₂, as a mean over its interfaces, is 0.37 eV (36%) under the median of 2 laboratories' measurements."], "members": [{"member": "at a depth of 1.2 Å (O222, which was bonded to three Hf)", "note": "In HSE06 these two charges are never the lowest together. In HSE06's charge +4 the passivant has left the vacancy's neighbours, and bonds only to O50 and O72. That charge's energies and levels are those of the open vacancy with the passivant beside it. In HSE06's charge +3 the passivant has left the vacancy's neighbours, and bonds only to O215 and O50. That charge's energies and levels are those of the open vacancy with the passivant beside it. Bare: In r²SCAN charge +2 lies 0.79 eV lower, by its relaxation alone, once the defect has moved to a site nearby, which isn't counted here. With the passivant: In r²SCAN charge +1 lies 0.33 eV lower, by its relaxation alone, once the defect has moved to a site nearby, which isn't counted here.", "HSE06": 4.6, "HISS": 5.23, "TASK": 3.81, "r²SCAN": 3.7}, {"member": "at a depth of 2.0 Å (O114, which was bonded to four Hf)", "note": "In HSE06 these two charges are never the lowest together. In HSE06's charge +4 the passivant has left the vacancy's neighbours, and bonds only to O177 and O222. The vacancy has itself moved or spread, so that charge's energies and levels include a rearrangement, which the bare defect's may lack. In HSE06's charge +3 the passivant has left the vacancy's neighbours, and bonds only to O177 and O222. The vacancy has itself moved or spread, so that charge's energies and levels include a rearrangement, which the bare defect's may lack. Bare: In HSE06's charge +2 every held start rebonded, so that the defect left the site at which it was made, or spread into the glass. A level to a charge that stayed includes that rearrangement, which needn't be undone when the carrier returns. Bare: In r²SCAN charge +1 lies 0.61 eV lower, by its relaxation alone, once the defect has moved to a site nearby, which isn't counted here. With the passivant: In HSE06's charge +4 and +3 every held start rebonded, so that the defect left the site at which it was made, or spread into the glass. A level to a charge that stayed includes that rearrangement, which needn't be undone when the carrier returns. With the passivant: In charge +1 and 0 the atoms ended in different forms in HSE06 and r²SCAN, so part of their difference is one of structure. With the passivant: In HSE06 the far atoms' potential fits the model of charge +4 and +3 poorly, so its correction is less sure.", "HSE06": 4.89, "HISS": 5.58, "TASK": 4.41, "r²SCAN": 4.08}, {"member": "at a depth of 2.7 Å (O80, which was bonded to three Hf)", "note": "In HSE06 these two charges are never the lowest together. In HSE06's charge +4 the passivant has left the vacancy's neighbours, and bonds only to O210 and O120. That charge's energies and levels are those of the open vacancy with the passivant beside it. In HSE06's charge +3 the passivant has left the vacancy's neighbours, and bonds only to O210 and O120. That charge's energies and levels are those of the open vacancy with the passivant beside it. Bare: In HSE06's charge +2 the stack has rebonded well beyond the defect, and an atom over 5 Å away has moved by over 1 Å. Its energy and levels include that rearrangement.", "HSE06": 4.68, "HISS": 5.36, "TASK": 4.33, "r²SCAN": 3.88}, {"member": "at a depth of 5.5 Å (O189, which was bonded to three Hf)", "note": "In HSE06 these two charges are never the lowest together. In HSE06's charge +4 the passivant has left the vacancy's neighbours, and bonds only to O194 and O119. That charge's energies and levels are those of the open vacancy with the passivant beside it. In HSE06's charge +3 the passivant has left the vacancy's neighbours, and bonds only to O194 and O119. That charge's energies and levels are those of the open vacancy with the passivant beside it.", "HSE06": 4.9, "HISS": 5.58, "TASK": 4.51, "r²SCAN": 4.06}], "agreement": {"margin": 0.05, "HISS against HSE06": {"on_each_member's_sign": {"agree": 4, "disagree": 0}, "on_each_pair's_order": {"agree": 5, "disagree": 0, "too_close_to_tell": 1}, "mean_difference": 0.67, "mean_absolute_difference_as_percent_of_the_mean_size": 14.1, "mean_absolute_difference_in_changes_between_members_as_percent_of_their_mean_size": 16.2}, "TASK against HSE06": {"on_each_member's_sign": {"agree": 4, "disagree": 0}, "on_each_pair's_order": {"agree": 5, "disagree": 0, "too_close_to_tell": 1}, "mean_difference": -0.502, "mean_absolute_difference_as_percent_of_the_mean_size": 10.5, "mean_absolute_difference_in_changes_between_members_as_percent_of_their_mean_size": 127.0}, "r²SCAN against HSE06": {"on_each_member's_sign": {"agree": 4, "disagree": 0}, "on_each_pair's_order": {"agree": 5, "disagree": 0, "too_close_to_tell": 1}, "mean_difference": -0.837, "mean_absolute_difference_as_percent_of_the_mean_size": 17.6, "mean_absolute_difference_in_changes_between_members_as_percent_of_their_mean_size": 29.7}}}, {"quantity": "the level +2/0 with the passivant, in eV over the valence edge of amorphous HfO₂", "methods_and_checks": ["Plane-wave PAW DFT, with waves that fade out about a cutoff of 510 eV and end at 561, the one k-point (¼, ¼, ¼) and 0.01 eV of Gaussian smearing. The meta-GGA r²SCAN and the screened hybrid HSE06 each relaxed all the atoms, at a fixed lattice. The learned potential PET-MAD proposed the forms. Each defect is in its lowest held charge, and a group such as OH is whole unless a note says otherwise. A layer's band edges are calculated apart, in the same functional on a k-mesh, and lined up by the potential at its inner atoms. They are the bulk material's, and lack a thin layer's confinement, though a monolayer's are those of the lone sheet. A crystal's have r²SCAN's shift from spin–orbit coupling, which nothing else has, and a glass's lie in the tails of its bands. Against 10 measured activation energies of H₂'s reaction with dangling bonds and of the H's loss, with zero-point terms, HSE06 was 0.35 eV off on average (16% of their size). That missed our marks, but beat predicting no change between like cases. The others' mean misses were: HISS 0.36 eV (17%), r²SCAN 0.39 eV (18%). At the Si and Ge of a channel, its barriers counted from H₂ in the gas were on average 0.33 eV too low (21%), and its energies to free an H atom 0.48 eV too high (18%). Some of the measured barriers count from H₂ dissolved in the oxide, which could move that first error by 0.1 eV (6%) either way. Those are all in Si, SiGe, SiC or SiO₂, and no other material's, passivant's or step's energy was checked. r²SCAN's anharmonic X–H stretches were on average 2.6% from 12 measured ones, some of them on free surfaces. That failed our check, as it did no better between like cases than predicting no change. Against 10 measured levels of dangling bonds at Si and SiC under SiO₂, HSE06 was 0.58 eV off on average (28% of the gap). That failed our check, as it did no better between like cases than predicting no change. On Si its +1/0 levels were on average 0.31 eV too low (28%), and its 0/−1 levels 0.13 eV too high (12%). On SiC those of a C adatom over a second-layer C, which may not be the measured centre, were 2.01 eV too high (62%). Against 46 measured levels of main-group defects in bulk crystals, placed in the middle of such stacks' channels, HSE06 gave a value for 43, and was 0.13 eV off on average (7% of the gap). That missed our marks, but beat predicting no change between like cases. Against 24 measured levels of transition metals placed likewise, HSE06 was 0.18 eV off on average (13% of the gap). That passed our check. Against 9 measured levels in insulators, which are less surely assigned, HSE06 gave a value for 7, and was 0.54 eV off on average (8% of the insulator's calculated gap), mostly too low. That missed our marks, but beat predicting no change between like cases. Against 36 measured valence offsets at insulators, HSE06 was 0.73 eV off on average (36% of their size), mostly too low. That missed our marks, but beat predicting no change between like cases. HSE06's isotropic hyperfine couplings were a median of 22% from 9 measured ones. That missed our marks, but beat predicting no change between like cases. For amorphous HfO₂ on amorphous SiO₂, the HSE06 barrier for holes from amorphous HfO₂ into amorphous SiO₂, as a mean over its interfaces, is 0.37 eV (36%) under the median of 2 laboratories' measurements."], "members": [{"member": "at a depth of 1.2 Å (O222, which was bonded to three Hf)", "note": "In HSE06's charge +4 the passivant has left the vacancy's neighbours, and bonds only to O50 and O72. That charge's energies and levels are those of the open vacancy with the passivant beside it. In HSE06's charge +3 the passivant has left the vacancy's neighbours, and bonds only to O215 and O50. That charge's energies and levels are those of the open vacancy with the passivant beside it. Bare: In r²SCAN charge +2 lies 0.79 eV lower, by its relaxation alone, once the defect has moved to a site nearby, which isn't counted here. With the passivant: In r²SCAN charge +1 lies 0.33 eV lower, by its relaxation alone, once the defect has moved to a site nearby, which isn't counted here.", "HSE06": 3.3, "HISS": 3.9, "TASK": 2.67, "r²SCAN": 2.48}, {"member": "at a depth of 2.0 Å (O114, which was bonded to four Hf)", "note": "In HSE06's charge +4 the passivant has left the vacancy's neighbours, and bonds only to O177 and O222. The vacancy has itself moved or spread, so that charge's energies and levels include a rearrangement, which the bare defect's may lack. In HSE06's charge +3 the passivant has left the vacancy's neighbours, and bonds only to O177 and O222. The vacancy has itself moved or spread, so that charge's energies and levels include a rearrangement, which the bare defect's may lack. Bare: In HSE06's charge +2 every held start rebonded, so that the defect left the site at which it was made, or spread into the glass. A level to a charge that stayed includes that rearrangement, which needn't be undone when the carrier returns. Bare: In r²SCAN charge +1 lies 0.61 eV lower, by its relaxation alone, once the defect has moved to a site nearby, which isn't counted here. With the passivant: In HSE06's charge +4 and +3 every held start rebonded, so that the defect left the site at which it was made, or spread into the glass. A level to a charge that stayed includes that rearrangement, which needn't be undone when the carrier returns. With the passivant: In charge +1 and 0 the atoms ended in different forms in HSE06 and r²SCAN, so part of their difference is one of structure. With the passivant: In HSE06 the far atoms' potential fits the model of charge +4 and +3 poorly, so its correction is less sure.", "HSE06": 3.67, "HISS": 4.29, "TASK": 3.21, "r²SCAN": 2.88}, {"member": "at a depth of 2.7 Å (O80, which was bonded to three Hf)", "note": "In HSE06's charge +4 the passivant has left the vacancy's neighbours, and bonds only to O210 and O120. That charge's energies and levels are those of the open vacancy with the passivant beside it. In HSE06's charge +3 the passivant has left the vacancy's neighbours, and bonds only to O210 and O120. That charge's energies and levels are those of the open vacancy with the passivant beside it. Bare: In HSE06's charge +2 the stack has rebonded well beyond the defect, and an atom over 5 Å away has moved by over 1 Å. Its energy and levels include that rearrangement.", "HSE06": 3.7, "HISS": 4.34, "TASK": 3.01, "r²SCAN": 2.88}, {"member": "at a depth of 5.5 Å (O189, which was bonded to three Hf)", "note": "In HSE06's charge +4 the passivant has left the vacancy's neighbours, and bonds only to O194 and O119. That charge's energies and levels are those of the open vacancy with the passivant beside it. In HSE06's charge +3 the passivant has left the vacancy's neighbours, and bonds only to O194 and O119. That charge's energies and levels are those of the open vacancy with the passivant beside it.", "HSE06": 3.68, "HISS": 4.26, "TASK": 3.23, "r²SCAN": 2.83}], "agreement": {"margin": 0.05, "HISS against HSE06": {"on_each_member's_sign": {"agree": 4, "disagree": 0}, "on_each_pair's_order": {"agree": 3, "disagree": 0, "too_close_to_tell": 3}, "mean_difference": 0.61, "mean_absolute_difference_as_percent_of_the_mean_size": 17.0, "mean_absolute_difference_in_changes_between_members_as_percent_of_their_mean_size": 16.5}, "TASK against HSE06": {"on_each_member's_sign": {"agree": 4, "disagree": 0}, "on_each_pair's_order": {"agree": 3, "disagree": 0, "too_close_to_tell": 3}, "mean_difference": -0.558, "mean_absolute_difference_as_percent_of_the_mean_size": 15.5, "mean_absolute_difference_in_changes_between_members_as_percent_of_their_mean_size": 73.6}, "r²SCAN against HSE06": {"on_each_member's_sign": {"agree": 4, "disagree": 0}, "on_each_pair's_order": {"agree": 3, "disagree": 0, "too_close_to_tell": 3}, "mean_difference": -0.82, "mean_absolute_difference_as_percent_of_the_mean_size": 22.9, "mean_absolute_difference_in_changes_between_members_as_percent_of_their_mean_size": 14.9}}}, {"quantity": "the level +1/0 with the passivant, in eV over the valence edge of amorphous HfO₂", "methods_and_checks": ["Plane-wave PAW DFT, with waves that fade out about a cutoff of 510 eV and end at 561, the one k-point (¼, ¼, ¼) and 0.01 eV of Gaussian smearing. The meta-GGA r²SCAN and the screened hybrid HSE06 each relaxed all the atoms, at a fixed lattice. The learned potential PET-MAD proposed the forms. Each defect is in its lowest held charge, and a group such as OH is whole unless a note says otherwise. A layer's band edges are calculated apart, in the same functional on a k-mesh, and lined up by the potential at its inner atoms. They are the bulk material's, and lack a thin layer's confinement, though a monolayer's are those of the lone sheet. A crystal's have r²SCAN's shift from spin–orbit coupling, which nothing else has, and a glass's lie in the tails of its bands. Against 10 measured activation energies of H₂'s reaction with dangling bonds and of the H's loss, with zero-point terms, HSE06 was 0.35 eV off on average (16% of their size). That missed our marks, but beat predicting no change between like cases. The others' mean misses were: HISS 0.36 eV (17%), r²SCAN 0.39 eV (18%). At the Si and Ge of a channel, its barriers counted from H₂ in the gas were on average 0.33 eV too low (21%), and its energies to free an H atom 0.48 eV too high (18%). Some of the measured barriers count from H₂ dissolved in the oxide, which could move that first error by 0.1 eV (6%) either way. Those are all in Si, SiGe, SiC or SiO₂, and no other material's, passivant's or step's energy was checked. r²SCAN's anharmonic X–H stretches were on average 2.6% from 12 measured ones, some of them on free surfaces. That failed our check, as it did no better between like cases than predicting no change. Against 10 measured levels of dangling bonds at Si and SiC under SiO₂, HSE06 was 0.58 eV off on average (28% of the gap). That failed our check, as it did no better between like cases than predicting no change. On Si its +1/0 levels were on average 0.31 eV too low (28%), and its 0/−1 levels 0.13 eV too high (12%). On SiC those of a C adatom over a second-layer C, which may not be the measured centre, were 2.01 eV too high (62%). Against 46 measured levels of main-group defects in bulk crystals, placed in the middle of such stacks' channels, HSE06 gave a value for 43, and was 0.13 eV off on average (7% of the gap). That missed our marks, but beat predicting no change between like cases. Against 24 measured levels of transition metals placed likewise, HSE06 was 0.18 eV off on average (13% of the gap). That passed our check. Against 9 measured levels in insulators, which are less surely assigned, HSE06 gave a value for 7, and was 0.54 eV off on average (8% of the insulator's calculated gap), mostly too low. That missed our marks, but beat predicting no change between like cases. Against 36 measured valence offsets at insulators, HSE06 was 0.73 eV off on average (36% of their size), mostly too low. That missed our marks, but beat predicting no change between like cases. HSE06's isotropic hyperfine couplings were a median of 22% from 9 measured ones. That missed our marks, but beat predicting no change between like cases. For amorphous HfO₂ on amorphous SiO₂, the HSE06 barrier for holes from amorphous HfO₂ into amorphous SiO₂, as a mean over its interfaces, is 0.37 eV (36%) under the median of 2 laboratories' measurements."], "members": [{"member": "at a depth of 1.2 Å (O222, which was bonded to three Hf)", "note": "In HSE06 these two charges are never the lowest together. In HSE06's charge +4 the passivant has left the vacancy's neighbours, and bonds only to O50 and O72. That charge's energies and levels are those of the open vacancy with the passivant beside it. In HSE06's charge +3 the passivant has left the vacancy's neighbours, and bonds only to O215 and O50. That charge's energies and levels are those of the open vacancy with the passivant beside it. Bare: In r²SCAN charge +2 lies 0.79 eV lower, by its relaxation alone, once the defect has moved to a site nearby, which isn't counted here. With the passivant: In r²SCAN charge +1 lies 0.33 eV lower, by its relaxation alone, once the defect has moved to a site nearby, which isn't counted here.", "HSE06": 2.0, "HISS": 2.56, "TASK": 1.53, "r²SCAN": 1.27}, {"member": "at a depth of 2.0 Å (O114, which was bonded to four Hf)", "note": "In HSE06 these two charges are never the lowest together. In HSE06's charge +4 the passivant has left the vacancy's neighbours, and bonds only to O177 and O222. The vacancy has itself moved or spread, so that charge's energies and levels include a rearrangement, which the bare defect's may lack. In HSE06's charge +3 the passivant has left the vacancy's neighbours, and bonds only to O177 and O222. The vacancy has itself moved or spread, so that charge's energies and levels include a rearrangement, which the bare defect's may lack. Bare: In HSE06's charge +2 every held start rebonded, so that the defect left the site at which it was made, or spread into the glass. A level to a charge that stayed includes that rearrangement, which needn't be undone when the carrier returns. Bare: In r²SCAN charge +1 lies 0.61 eV lower, by its relaxation alone, once the defect has moved to a site nearby, which isn't counted here. With the passivant: In HSE06's charge +4 and +3 every held start rebonded, so that the defect left the site at which it was made, or spread into the glass. A level to a charge that stayed includes that rearrangement, which needn't be undone when the carrier returns. With the passivant: In charge +1 and 0 the atoms ended in different forms in HSE06 and r²SCAN, so part of their difference is one of structure. With the passivant: In HSE06 the far atoms' potential fits the model of charge +4 and +3 poorly, so its correction is less sure.", "HSE06": 2.44, "HISS": 2.99, "TASK": 2.01, "r²SCAN": 1.69}, {"member": "at a depth of 2.7 Å (O80, which was bonded to three Hf)", "note": "In HSE06 these two charges are never the lowest together. In HSE06's charge +4 the passivant has left the vacancy's neighbours, and bonds only to O210 and O120. That charge's energies and levels are those of the open vacancy with the passivant beside it. In HSE06's charge +3 the passivant has left the vacancy's neighbours, and bonds only to O210 and O120. That charge's energies and levels are those of the open vacancy with the passivant beside it. Bare: In HSE06's charge +2 the stack has rebonded well beyond the defect, and an atom over 5 Å away has moved by over 1 Å. Its energy and levels include that rearrangement.", "HSE06": 2.72, "HISS": 3.32, "TASK": 1.69, "r²SCAN": 1.88}, {"member": "at a depth of 5.5 Å (O189, which was bonded to three Hf)", "note": "In HSE06 these two charges are never the lowest together. In HSE06's charge +4 the passivant has left the vacancy's neighbours, and bonds only to O194 and O119. That charge's energies and levels are those of the open vacancy with the passivant beside it. In HSE06's charge +3 the passivant has left the vacancy's neighbours, and bonds only to O194 and O119. That charge's energies and levels are those of the open vacancy with the passivant beside it.", "HSE06": 2.47, "HISS": 2.94, "TASK": 1.95, "r²SCAN": 1.61}], "agreement": {"margin": 0.05, "HISS against HSE06": {"on_each_member's_sign": {"agree": 4, "disagree": 0}, "on_each_pair's_order": {"agree": 5, "disagree": 0, "too_close_to_tell": 1}, "mean_difference": 0.545, "mean_absolute_difference_as_percent_of_the_mean_size": 22.6, "mean_absolute_difference_in_changes_between_members_as_percent_of_their_mean_size": 18.3}, "TASK against HSE06": {"on_each_member's_sign": {"agree": 4, "disagree": 0}, "on_each_pair's_order": {"agree": 3, "disagree": 2, "too_close_to_tell": 1}, "mean_difference": -0.613, "mean_absolute_difference_as_percent_of_the_mean_size": 25.4, "mean_absolute_difference_in_changes_between_members_as_percent_of_their_mean_size": 84.5}, "r²SCAN against HSE06": {"on_each_member's_sign": {"agree": 4, "disagree": 0}, "on_each_pair's_order": {"agree": 5, "disagree": 0, "too_close_to_tell": 1}, "mean_difference": -0.795, "mean_absolute_difference_as_percent_of_the_mean_size": 33.0, "mean_absolute_difference_in_changes_between_members_as_percent_of_their_mean_size": 21.9}}}]}